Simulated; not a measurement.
{"formula": "Ta2NbIr", "space_group": "Ama2", "property": "optical response and colour of a metal", "method": {"name": "r²SCAN", "program": "dft", "known_error": "In our tests on 21 metals, its reflectance near 633 nm missed the measured one by 4 percentage points in the median, but by 19 to 28 in copper, TiN and AuAl₂, and in an earlier test by 38 in VN."}, "notes": ["The spectrum is that of independent particles, without local fields or spin–orbit coupling. The free electrons' damping isn't calculated, but taken as 0.1 eV. The transitions between bands are smeared by 0.1 eV, and their lifetimes, which would smooth peaks and dips, are left out.", "A reflectance is a flat surface's at normal incidence, and the colour is that of its mirror reflection in daylight. They and ε are means over polarisations. The film is free-standing and has that mean ε, and the sunlight is AM1.5G. The sphere is far smaller than the wavelength, and a value for a range is a mean over photon energy.", "The lowest plasmon is taken as the first energy at which ε₁ rises through zero with an ε₂ under 2, or under 5 if that zero is sharp. The strongest peak of energy loss can lie far higher. Over 8 eV ε₁ often grazes zero, so the plasmon can be many eV wide, and another zero could have counted. Its energy hasn't been tested against measurement."], "structure": {"cell": {"a": 5.159, "b": 7.263, "c": 7.263}, "sites": [["Ta", "4a", 0, 0, 0], ["Ta", "4b", 0.25, 0.125, 0.3744], ["Nb", "4b", 0.25, 0.3747, 0.1247], ["Ir", "4b", 0.25, 0.2517, 0.7497]], "relaxed_in": "r²SCAN", "starting_structure": "a calculated one from the Open Quantum Materials Database"}, "values": {"unscreened_plasma_energy_of_free_electrons_eV": 3.89, "polarisation_of_plasmon_and_onset": "none, as they are those of the mean ε", "lowest_plasmon_eV": 23.02, "interband_onset_eV": null, "reflectance_percent": {"450 nm": 66, "550 nm": 62, "633 nm": 63, "650 nm": 62}, "permittivity_at_633_nm": {"ε1": 3.1, "ε2": 39}, "interband_ε2": {"0.5 eV": 84, "0.75 eV": 65, "1 eV": 58, "1.25 eV": 39, "1.5 eV": 41, "2 eV": 38, "3 eV": 19, "5 eV": 9.4}, "colour_CIELAB": {"L*": 83, "a*": 1, "b*": -2, "C*": 2}, "sunlight_absorbed_by_an_opaque_piece_percent": 36, "daylight_through_a_10_nm_film_percent": 11, "width_of_hyperbolic_range_eV": 0.0, "absorption_of_a_small_sphere_in_water_um2_per_um3": {"400 to 700 nm": 9.1, "700 to 1350 nm": 3.2}, "mean_interband_ε2_from_800_to_2500_nm": 55}, "ground_state": {"method": "r²SCAN", "program": "dft", "energy_above_hull_meV_per_atom": 0, "magnetic_order": "none"}, "notes_on_the_results": {"notes": ["The mean ε₁ first rises through zero at 0.35 eV, but with an ε₂ of 103 that is too damped to count as a plasmon. The lowest zero that is sharp, or has little loss, is the plasmon at 23.02 eV.", "Up to 8 eV, the mean ε₂ of the transitions between bands has local peaks of 83 at 0.5 eV and 11 at 5.4 eV. It is already over 1 at 0.3 eV, the lowest energy that is looked at, so no onset is given. A clear window, in which it stays under 1 just above the plasmon, is looked for only where the plasmon lies under 5 eV.", "The absorption of a small sphere of it in water has no strong, clear peak between 0.5 and 5 eV, but rises to 48 μm² per μm³ by 5 eV. The sphere's plasmon needs ε₁ near −3.5 and a small ε₂.", "From 5.28 eV to 5.45 eV, ε₁ is negative for one polarisation and positive for another, and that is the widest of several such stretches. But to count as hyperbolic it has to be larger in size than ε₂ in both, and no such range is 0.05 eV wide. Within that stretch it comes nearest at 5.39 eV, where ε is 0.66 + 12i along a, −0.53 + 11i along b and −0.51 + 11i along c."]}, "run_times": {"this_property": ["r²SCAN single point with independent-particle optics (8 atoms, 420 k-points, 210-point k-mesh for the optics, 138 bands, k·p interpolation between the k-points): 2.5 min on 4 vCPUs (Intel Xeon)."]}}